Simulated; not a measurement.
{"material": "amorphous Si₄₀Sb₂₂Te₃₈", "family": "selector and phase-change alloys", "design": {"base": "Sb", "second": "Si", "second_percent": 40, "third": "Te", "third_percent": 38, "fourth": null, "fourth_percent": 0}, "nominal_atomic_percent": {"Sb": 22.0, "Si": 40.0, "Te": 38.0}, "method": "One cell of this glass, which learned potentials quenched from the melt and DFT then relaxed. One cell's values scatter about the glass's. The melts were cooled under a load, which was chosen to bring six trial glasses near their measured densities. So fast a quench leaves more disorder than a real glass has, and the composition may really crystallise or unmix. VASP then calculated the cells in r²SCAN+rVV10 at one k-point, without spin. A cell counts as relaxed if no force is over 0.15 eV/Å. A learned potential proposes how the ions follow a strain or a field, and directions in which it slides are pinned. That can leave one cell's modulus a fifth too high. The moduli are Voigt's averages, an upper bound. Neighbours are counted within 0.4 Å of the sum of their covalent radii but not across four-membered rings, and their means are over the atoms. The mean bond length averages each kind of bond's median. The formation energy is from the elements' crystals and molecules, whose runs had their own cutoff and k-meshes, with no correction. The electrons' responses are plain r²SCAN's. The spectrum is of independent electrons on a finer mesh, with the empty bands raised by HSE06's shift. Tauc's line is fitted where α is 100,000 to 400,000 per cm. The index is at 1550 nm, from that spectrum alone. The index leaves out the defects' absorption, below the Tauc gap or under 0.25 eV in r²SCAN. A nearly gapless cell's index can be a fifth from the others'.", "check_against_measurements": {"summary": "Against measurements on chalcogenide films and glasses, this method's mean error, and its root-mean-square error in a change, were: density 3% low and 4% (32 cases, and 1 with no value); Young's modulus 14% low and 20% (32 cases); index 7% high and 11% (18 cases); dielectric constant κ 4% high and 24% (8 cases, and 2 with no value); Tauc gap 22% low and 29% (27 cases). Over amorphous materials of all sorts, they were 1% high and 2% for 50 bond lengths, and 1% high and 13% for 53 coordination numbers. Between like materials the Tauc gap did no better than predicting no change. There were too few cases to judge dielectric constant κ. No formation energy or thermal conductivity was compared.", "properties": {"density": {"bar": "met", "least_change_taken_as_resolved": "10%"}, "Young's modulus": {"bar": "missed, with an error in a change of 20%, against a bar of 13% and 44% for predicting no change", "least_change_taken_as_resolved": "22%"}, "refractive index": {"bar": "missed, with an error in a change of 11%, against a bar of 3.5% and 22% for predicting no change", "least_change_taken_as_resolved": "13%"}, "mean bond length": {"bar": "missed, with an error in a change of 2.7% among films, against a bar of 2% and 22% for predicting no change", "least_change_taken_as_resolved": "4%"}, "mean coordination number": {"bar": "missed, with an error in a change of 13% (15% among films), against a bar of 10% and 69% for predicting no change", "least_change_taken_as_resolved": "17%"}}, "failed": {"Tauc gap, between like materials": "an error in a change of 29%, against a bar of 9% and 24% for predicting no change"}}, "atoms_in_the_cell": {"Sb": 22, "Si": 40, "Te": 38}, "density_g_per_cm3": 4.555, "youngs_modulus_gpa": 26.179, "mean_coordination": 3.04, "mean_bond_length_angstrom": 2.58, "formation_energy_ev_per_atom": 0.094, "refractive_index": 4.101, "tauc_gap_ev": 0.611, "bulk_modulus_gpa": 21.922, "shear_modulus_gpa": 10.061, "hse06_gap_between_levels_at_gamma_ev": 0.334, "failures": ["It gave no response to a field. Its gap in r²SCAN is under 0.25 eV, which is too narrow for a finite field."], "structure_from_the_learned_potential": {"cubic_cell_side_angstrom": 14.575, "positions_angstrom": {"Sb": [[3.131, 9.452, 13.976], [10.24, 5.122, 13.217], [8.531, 12.02, 1.185], [10.213, 1.45, 11.653], [0.849, 8.062, 5.209], [4.671, 3.367, 4.659], [1.817, 5.095, 4.512], [9.164, 5.516, 10.258], [8.104, 8.754, 5.893], [6.591, 4.259, 9.593], [12.068, 13.082, 0.685], [8.777, 12.027, 9.6], [12.234, 4.141, 4.525], [6.107, 8.02, 13.612], [9.758, 9.551, 8.508], [3.988, 3.438, 13.977], [0.003, 14.172, 1.713], [1.028, 13.272, 10.025], [9.303, 13.888, 3.213], [5.549, 10.909, 13.643], [9.646, 1.023, 0.093], [10.314, 1.937, 8.581]], "Si": [[7.19, 3.98, 1.349], [9.156, 4.324, 2.652], [12.285, 14.351, 11.194], [5.37, 4.829, 2.572], [10.369, 4.483, 8.142], [7.138, 0.657, 3.1], [12.077, 10.518, 1.199], [12.362, 5.092, 7.031], [2.605, 11.438, 3.318], [14.337, 4.444, 8.123], [9.599, 10.398, 4.622], [6.931, 2.061, 4.928], [1.321, 12.352, 5.114], [6.253, 10.728, 1.565], [10.033, 10.181, 2.302], [6.872, 8.412, 1.559], [11.828, 10.399, 9.901], [5.135, 14.308, 2.355], [1.594, 1.879, 11.574], [11.472, 10.738, 12.19], [12.687, 12.66, 12.783], [8.925, 3.268, 4.79], [9.21, 8.12, 1.565], [7.718, 1.967, 8.966], [13.948, 1.441, 10.798], [0.189, 11.79, 12.079], [8.232, 12.243, 4.834], [10.093, 6.504, 3.015], [2.228, 3.895, 10.507], [1.795, 5.015, 7.058], [9.814, 6.933, 5.339], [8.454, 8.049, 10.218], [4.868, 12.054, 2.97], [7.318, 1.689, 0.999], [0.311, 9.46, 11.619], [0.964, 11.788, 1.686], [8.957, 5.004, 6.354], [8.472, 8.524, 12.525], [11.959, 9.127, 13.832], [10.105, 7.672, 13.988]], "Te": [[3.049, 8.986, 3.648], [2.395, 7.427, 7.507], [1.96, 12.112, 13.911], [14.179, 9.797, 2.34], [5.595, 0.181, 14.446], [14.013, 13.892, 4.416], [1.347, 2.478, 14.003], [2.707, 11.488, 8.652], [3.34, 3.396, 8.264], [3.275, 0.084, 11.067], [10.802, 1.699, 5.505], [0.145, 2.893, 4.235], [12.344, 12.805, 9.101], [0.024, 10.625, 6.356], [8.949, 11.038, 12.516], [14.016, 1.896, 8.273], [9.237, 13.239, 6.931], [14.155, 7.928, 13.482], [3.288, 1.172, 3.328], [12.663, 2.88, 12.4], [10.963, 3.278, 1.161], [6.546, 5.416, 7.01], [11.411, 11.544, 6.035], [6.473, 0.778, 7.087], [3.432, 5.543, 1.177], [12.532, 6.502, 2.446], [13.734, 8.837, 9.48], [6.07, 11.374, 9.605], [12.006, 7.551, 6.554], [0.195, 5.376, 10.408], [7.261, 0.409, 10.863], [5.782, 12.009, 5.324], [6.119, 8.542, 9.345], [6.248, 6.972, 3.622], [3.679, 5.349, 11.936], [2.754, 9.042, 11.21], [7.419, 4.892, 13.56], [2.708, 13.603, 6.816]]}}, "structure_relaxed_by_dft": {"cubic_cell_side_angstrom": 14.664, "positions_angstrom": {"Sb": [[3.111, 9.492, 14.096], [10.304, 5.288, 13.323], [8.574, 12.049, 1.323], [10.31, 1.673, 11.75], [0.838, 7.987, 5.064], [4.797, 3.322, 4.611], [1.977, 5.203, 4.521], [9.351, 5.558, 10.312], [8.1, 8.825, 5.748], [6.763, 4.296, 9.649], [12.164, 13.188, 0.79], [8.576, 12.001, 9.574], [12.34, 4.249, 4.456], [6.181, 8.108, 13.699], [9.85, 9.608, 8.558], [4.046, 3.456, 13.905], [0.021, 14.284, 1.7], [0.908, 13.43, 10.22], [9.423, 13.984, 3.271], [5.536, 10.95, 13.823], [9.621, 0.849, 14.546], [10.428, 1.953, 8.494]], "Si": [[7.34, 3.912, 1.297], [9.295, 4.172, 2.631], [12.293, 14.544, 11.376], [5.508, 4.747, 2.496], [10.517, 4.52, 8.103], [7.228, 0.626, 3.092], [12.159, 10.592, 1.25], [12.471, 5.193, 6.979], [2.637, 11.504, 3.366], [14.417, 4.472, 8.082], [9.726, 10.443, 4.673], [6.995, 2.022, 4.927], [1.295, 12.418, 5.138], [6.295, 10.737, 1.673], [10.136, 10.185, 2.378], [6.937, 8.421, 1.591], [11.806, 10.592, 10.074], [5.202, 14.318, 2.47], [1.557, 1.96, 11.632], [11.52, 10.905, 12.359], [12.722, 12.838, 12.955], [8.945, 3.274, 4.823], [9.278, 8.146, 1.595], [7.817, 1.991, 8.939], [14.0, 1.51, 10.882], [0.107, 11.881, 12.229], [8.382, 12.323, 4.925], [10.123, 6.428, 2.974], [2.215, 3.924, 10.494], [1.803, 5.065, 7.068], [9.816, 6.972, 5.283], [8.577, 8.11, 10.331], [4.93, 12.072, 3.099], [7.359, 1.625, 0.961], [0.243, 9.558, 11.73], [1.01, 11.904, 1.703], [9.022, 5.041, 6.368], [8.542, 8.665, 12.624], [12.019, 9.248, 13.948], [10.155, 7.815, 14.08]], "Te": [[3.112, 9.037, 3.669], [2.239, 7.53, 7.502], [1.991, 12.164, 13.983], [14.312, 9.901, 2.321], [5.504, 0.164, 14.641], [14.165, 14.077, 4.427], [1.363, 2.613, 14.05], [2.508, 11.648, 8.778], [3.324, 3.388, 8.262], [3.23, 0.167, 11.159], [10.773, 1.624, 5.529], [0.193, 3.082, 4.125], [12.237, 13.027, 9.282], [14.641, 10.711, 6.405], [9.004, 11.155, 12.714], [14.118, 1.936, 8.313], [9.306, 13.278, 7.086], [14.154, 7.953, 13.531], [3.368, 1.01, 3.573], [12.745, 3.17, 12.311], [11.066, 2.767, 1.367], [6.648, 5.508, 7.055], [11.623, 11.59, 6.083], [6.455, 0.827, 7.131], [3.597, 5.524, 1.082], [12.609, 6.483, 2.511], [13.702, 9.004, 9.605], [5.91, 11.105, 9.651], [12.038, 7.627, 6.446], [0.217, 5.481, 10.34], [7.31, 0.565, 10.933], [5.909, 12.045, 5.432], [6.138, 8.295, 9.589], [6.378, 6.866, 3.611], [3.707, 5.385, 11.875], [2.691, 9.146, 11.316], [7.495, 4.945, 13.641], [2.761, 13.632, 6.834]]}}, "run_times": ["melt and quench on a learned NEP in LAMMPS, and an anneal on PET-MAD-S 1.6, 6 runs (100 atoms): 1,196 to 1,232 s each on 4 vCPUs (AMD EPYC).", "r²SCAN+rVV10 relaxation in VASP, 6 runs (100 atoms): 550 to 938 s each on 16 vCPUs (AMD EPYC, Intel Xeon).", "r²SCAN response to a field in VASP, with no result, 2 runs: 100 to 133 s each on 16 vCPUs (AMD EPYC).", "r²SCAN+rVV10 elastic constants in VASP, 6 runs (100 atoms): 564 to 1,254 s each on 16 vCPUs (AMD EPYC, Intel Xeon).", "HSE06 levels in VASP, 4 runs (100 atoms): 128 to 305 s each on 16 vCPUs (AMD EPYC, Intel Xeon).", "r²SCAN optical spectrum in VASP, 4 runs (100 atoms): 357 to 966 s each on 16 vCPUs (AMD EPYC, Intel Xeon).", "r²SCAN response to a field in VASP, 2 runs (100 atoms): 2,267 to 2,916 s each on 16 vCPUs (AMD EPYC).", "r²SCAN+rVV10 force constants in VASP, 2 runs (100 atoms): 495 to 603 s each on 16 vCPUs (AMD EPYC, Intel Xeon)."]}